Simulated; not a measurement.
{"formula": "C12H12NaO12Tb", "space_group": "C222_1", "property": "effective masses", "method": {"name": "r²SCAN+rVV10 without spin–orbit coupling or phonons, as the bare bands' conductivity masses, averaged over each edge's carriers at 300 K", "program": "Our DFT code and BoltzTraP2 26.3.1"}, "notes": ["The layers lie in the ac plane.", "A carrier's mass is the harmonic mean over directions.", "The distance to the next band is the least at one k-point, among the states within 0.1 eV of the edge.", "A density-of-states mass gives the effective density of states at 300 K, and can lie under the conductivity mass where a band isn't parabolic.", "Real 4f levels, which are left out, can lie within the gap, and then take the place of a band edge.", "Values are capped at 50 mₑ. A heavier mass is only rough, and the interpolation's noise can make it far too light.", "Coordinates of k are in the reciprocal axes of the conventional cell.", "The remaining notes are on the crystal's structure and ground state.", "Tb is calculated as trivalent, with its 4f electrons held in the core, so their moment and levels are left out. Its PAW file is pslibrary's, regenerated with an added f projector that was set by agreement with VASP.", "Tb's filled 4f level can really lie above the anions' bands, and narrow the gap greatly.", "The gap in r²SCAN+rVV10 is usually too narrow, unless a real 4f level lies inside it."], "caution": "Some of these results are doubtful; see the notes after them.", "values": {"electron_mass_mₑ": 3.5, "electron_masses_by_direction_mₑ": {"along c": 1.9, "along a": 3.2, "along b": "over 50"}, "electron_mass_within_layers_mₑ": 2.3, "electron_density_of_states_mass_mₑ": 3.1, "effective_density_of_conduction_states_at_300_K_per_cm3": 1.4e+20, "conduction_bottom_at": "zone-boundary point k = (0, 1, 0)", "distance_to_the_next_conduction_band_eV": 0.52, "hole_mass_mₑ": 3.1, "hole_masses_by_direction_mₑ": {"along c": 1.0, "along a": "over 50", "along b": "over 50"}, "hole_mass_within_layers_mₑ": 2.0, "hole_density_of_states_mass_mₑ": 5.5, "effective_density_of_valence_states_at_300_K_per_cm3": 3.2e+20, "valence_top_at": "zone-boundary point k = (0, 1, 0)", "distance_to_the_next_valence_band_eV": 0.26}, "structure": {"cell": {"a": 6.792, "b": 30.317, "c": 7.408}, "sites": [["Na", "4b", 0, 0.1413, 0.25], ["Tb", "4b", 0, 0.6953, 0.25], ["H", "8c", 0.1111, 0.3494, 0.3819], ["H", "8c", 0.1083, 0.0987, 0.9118], ["H", "8c", 0.1197, 0.1038, 0.596], ["H", "8c", 0.2228, 0.2909, 0.2284], ["H", "8c", 0.185, 0.0309, 0.7621], ["H", "8c", 0.185, 0.0512, 0.2419], ["C", "4b", 0, 0.415, 0.25], ["C", "4b", 0, 0.4642, 0.25], ["C", "4b", 0, 0.5558, 0.25], ["C", "4b", 0, 0.6046, 0.25], ["C", "8c", 0.0916, 0.2863, 0.3119], ["C", "8c", 0.1076, 0.2429, 0.4128], ["C", "8c", 0.1782, 0.4671, 0.7451], ["C", "8c", 0.1778, 0.4873, 0.2566], ["O", "8c", 0.0095, 0.1007, 0.5141], ["O", "8c", 0.042, 0.2418, 0.5704], ["O", "8c", 0.0779, 0.3205, 0.4422], ["O", "8c", 0.1595, 0.3947, 0.2831], ["O", "8c", 0.1616, 0.3743, 0.7533], ["O", "8c", 0.1821, 0.2103, 0.332]], "relaxed_in": "r²SCAN+rVV10", "starting_structure": "a measured one from the Crystallography Open Database"}, "ground_state": {"method": "r²SCAN+rVV10", "program": "our DFT code", "energy_above_hull_meV_per_atom": 134, "magnetic_order_without_4f_moments": "none"}, "notes_on_the_results": {"notes": ["Electrons, whose edge lies at the zone-boundary point k = (0, 1, 0): 1.85 mₑ along c, 3.19 along a and 110 along b, with a harmonic mean of 3.47. Within the layers the mass runs from 1.85 mₑ along c to 3.19 along a, with a harmonic mean of 2.34. Their density-of-states mass, with all bands and valleys, is 3.09 mₑ. At the edge's own wavevector, the next band lies 0.75 eV higher. Among the states within 0.1 eV of the edge, that vertical distance falls to about 0.52 eV.", "Holes, whose edge lies at the zone-boundary point k = (0, 1, 0): 1.04 mₑ along c, 95 along a and over 48000 along b, with a harmonic mean of 3.07. Within the layers the mass runs from 1.04 mₑ along c to 95 along a, with a harmonic mean of 2.05, or 2.03 with the heavier counted as 50. Their density-of-states mass, with all bands and valleys, is 5.51 mₑ. At the edge's own wavevector, the next band lies 0.31 eV lower. Among the states within 0.1 eV of the edge, that vertical distance falls to about 0.26 eV."], "on_the_method": {"known_error": "We have no test on bands as narrow as its electrons' and holes', whose masses depend strongly on the functional, and whose real carriers often hop as small polarons."}}, "run_times": {"this_property": ["Our DFT code, r²SCAN+rVV10 single point with band energies, 6 runs (76 atoms, 15 k-points): from 13 s (bands at 1 k-point) to 4.1 min (bands at 320 k-points) on 16 vCPUs (AMD EPYC), summing to 10 min.", "BoltzTraP2, band interpolation and Boltzmann transport (76 atoms, 5 bands, 277 irreducible k-points): 4 s on 4 vCPUs (AMD EPYC).", "Together these used 2.8 vCPU-hours."]}}